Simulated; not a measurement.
{"formula": "Zr2PtSi", "space_group": "Amm2", "property": "electric field gradients and quadrupole couplings", "method": {"name": "r²SCAN", "program": "dft", "known_error": "These runs use's own PAW data, which differ from the ground state's."}, "notes": ["The gradients are for atoms at rest. Vzz is the tensor's principal value of largest size. A coupling is the size of eQVzz/h, for the isotope's tabulated quadrupole moment Q (Stone, IAEA, INDC(NDS)-0833, 2021). A site's number counts its element's sites in the structure's order.", "Spin–orbit coupling is left out, which can move the gradients at and beside Pt. In our tests it moved some heavy elements' by next to nothing, and Bi's in Bi₂Se₃ by over half.", "We haven't compared a gradient at Pt with measurement, so the known error doesn't cover it."], "caution": "Some of these results are doubtful; see the notes after them.", "structure": {"cell": {"a": 3.88, "b": 3.774, "c": 10.273}, "sites": [["Zr", "2a", 0, 0, 0], ["Zr", "2b", 0.5, 0, 0.2951], ["Pt", "2a", 0, 0, 0.7212], ["Si", "2b", 0.5, 0, 0.5636]], "relaxed_in": "r²SCAN", "starting_structure": "a calculated one from the Alexandria database"}, "values": {"sites": {"Zr1": {"Vzz_1e21_V_per_m2": -3.28, "asymmetry": 0.82, "isotope": "91Zr", "quadrupole_coupling_size_MHz": 13.9, "highest_NQR_line_MHz": 3.8}, "Zr2": {"Vzz_1e21_V_per_m2": -3.13, "asymmetry": 0.6, "isotope": "91Zr", "quadrupole_coupling_size_MHz": 13.3, "highest_NQR_line_MHz": 3.77}, "Pt": {"Vzz_1e21_V_per_m2": 15.8, "asymmetry": 0.85, "Vzz_axis": "along b"}, "Si": {"Vzz_1e21_V_per_m2": 0.37, "asymmetry": 0.2}}}, "ground_state": {"method": "r²SCAN", "program": "dft", "energy_above_hull_meV_per_atom": 77, "magnetic_order": "none"}, "notes_on_the_results": {"notes": ["By Löwdin's projections in the DFT code, Pt's d orbitals hold 8.87 electrons, and dxy + dx²−y² − (dxz + dyz)/2 − dz² is −0.05, with z along the axis of Vzz. These counts move charge from anions to cations, so they compare only between sites with like neighbours, and to about 0.03 electron. A positive imbalance makes Vzz more positive, but uneven p orbitals, which aren't counted, often outweigh it.", "The gradient at Pt is what is left of large parts that cancel.", "At Zr1, Zr2 and Si, a coarser mesh of k-points may change the gradient by up to a quarter, or by 0.04 × 10²¹ V/m² where it is small.", "Where the asymmetry is near 1, Vzz's sign and axis say little."]}, "run_times": {"this_property": ["r²SCAN single point with electric field gradients (4 atoms, 13,440 k-points): 3.9 min on 4 vCPUs (Intel Xeon).", "r²SCAN single point with electric field gradients on a coarser k-mesh as a check (4 atoms, 5,400 k-points): 2.0 min on 4 vCPUs (Intel Xeon).", "r²SCAN single point (4 atoms, 2,880 k-points): 44 s on 4 vCPUs (AMD EPYC).", "Together these used 26 vCPU-minutes."]}}